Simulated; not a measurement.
{"formula": "AgNi5Se8", "space_group": "F-43m", "property": "relaxed structure and formation energy", "method": {"name": "r²SCAN", "program": "dft", "known_error": "On magnetic metals in our tests, it missed measured formation enthalpies by 0.08 eV per atom and volumes by 2% on average. Its competing phases and elements may have used any of our builds. Put on one zero, their energies agreed within 0.13 meV per atom in nine of ten, but about one magnetic run in fifty ended in another state."}, "notes": ["A learned potential took the relaxation's first steps, and DFT finished it. No distortion of lower symmetry was looked for, except any that an order of spins or orbitals brings, so the crystal may be unstable against one.", "The hull is built from a list of measured and predicted phases of these elements, in the same method. Most of those were relaxed by a learned potential and then loosely by DFT, which in a few left the potential's cell as it was.", "In our tests the cohesive energies of 22 transition metals missed by 0.4 eV per atom on average, and a compound carries its elements' errors in proportion.", "The states at the Fermi level are averaged over about 0.1 eV.", "A label such as Ni1 counts that element's sites, in the structure's order.", "The formation energy is relative to fcc Ag, ferromagnetic fcc Ni and trigonal Se.", "Our list of phases has no other structure of this formula, so none was compared.", "Without a U, r²SCAN can turn an insulating sulfide or selenide with moments into a metal, as r²SCAN did GaV₄S₈ in our tests, though most such metals had no gap in HSE06 either.", "r²SCAN can give a metal moments that are too large, or that the real one lacks, and can choose the wrong order."], "structure": {"cell": {"a": 10.173}, "sites": [["Ag", "4a", 0, 0, 0], ["Ni", "4c", 0.25, 0.25, 0.25], ["Ni", "16e", 0.6248, 0.6248, 0.6248], ["Se", "16e", 0.384, 0.384, 0.384], ["Se", "16e", 0.8589, 0.8589, 0.8589]], "relaxed_in": "r²SCAN", "before_relaxation": {"source": "a calculated one from the Alexandria database", "space_group": "F-43m", "cell": {"a": 10.219}, "sites": [["Ag", "4a", 0, 0, 0], ["Ni", "4c", 0.25, 0.25, 0.25], ["Ni", "16e", 0.6242, 0.6242, 0.6242], ["Se", "16e", 0.3845, 0.3845, 0.3845], ["Se", "16e", 0.8579, 0.8579, 0.8579]]}}, "values": {"formation_energy_eV_per_atom": -0.299, "energy_above_hull_meV_per_atom": 32, "cohesive_energy_eV_per_atom": 3.61, "band_gap_eV": 0.0, "states_at_fermi_level_per_eV_per_atom": 0.52, "unenhanced_sommerfeld_coefficient_mJ_per_K2_per_mol_of_atoms": 1.22, "density_g_per_cm3": 6.52, "volume_Å3_per_atom": 18.8, "magnetic_order": "ferrimagnetic", "kind_of_order_is_decided_in_this_method": true, "net_moment_μB_per_formula_unit": 1.29, "dimensions_of_bonding": 3, "is_polar": false, "nearest_neighbours_Å": {"Ni–Se": 2.36, "Ag–Se": 2.49}, "neighbours": {"Ag": "4 Se at 2.49 Å [AgSe₄ tetrahedron]", "Ni1": "4 Se at 2.36 Å [NiSe₄ tetrahedron]", "Ni2": "6 Se (3 at 2.39 and 3 at 2.45 Å) [NiSe₆ octahedron, angles 82 to 96°]", "Se1": "4 Ni (1 at 2.36 and 3 at 2.45 Å)", "Se2": "3 Ni at 2.39 Å and 1 Ag at 2.49 Å"}, "shortest_distances_of_other_pairs_Å": {"Ni–Ni": 3.59}, "lowest_mixture_of_other_formulas": [{"formula": "Ni3Se4", "space_group": "Fd-3m", "share_of_atoms": 0.625, "formation_energy_eV_per_atom": -0.368, "structure_is_from": "the Materials Project"}, {"formula": "NiSe2", "space_group": "Pa-3", "share_of_atoms": 0.268, "formation_energy_eV_per_atom": -0.325, "structure_is_from": "the Materials Project"}, {"formula": "Ag2Se", "space_group": "P2_12_12_1", "share_of_atoms": 0.107, "formation_energy_eV_per_atom": -0.132, "structure_is_from": "the Materials Project"}], "energy_above_that_mixture_meV_per_atom": 32}, "notes_on_the_results": {"notes": ["Through its 4 Se, Ag shares corners with 12 Ni. Through its 4 Se, Ni1 shares corners with 12 Ni (Ni–Se–Ni 122°). Through its 6 Se, Ni2 shares edges with 6 Ni, and corners with 3 Ag and 3 Ni (Ni–Se–Ni 122°)."]}, "run_times": {"relaxation_and_ground_state": ["The learned potential PET-OMat, first guess at the structure, which DFT may not use (14 atoms): 9 s on 4 vCPUs (AMD EPYC).", "r²SCAN single point (14 atoms, 4×4×4 k-mesh, spin-polarised): 52 s on 4 vCPUs (AMD EPYC).", "r²SCAN single point, 3 runs (28 atoms, 108 k-points, spin-polarised, light settings): 1.9 to 11 min each on 16 vCPUs (AMD EPYC), summing to 21 min.", "r²SCAN relaxation (14 atoms, 6×6×6 k-mesh, spin-polarised, 5 steps): 24 s on 16 vCPUs (AMD EPYC).", "r²SCAN single point, 4 runs (14 atoms): from 11 s (6×6×6 k-mesh, light settings) to 32 s (7×7×7 k-mesh, spin-polarised) on 4 vCPUs (AMD EPYC), summing to 83 s.", "r²SCAN single point, 5 runs (spin-polarised, light settings): from 23 s (14 atoms, 6×6×6 k-mesh) to 58 s (28 atoms, 108 k-points) on 16 vCPUs (AMD EPYC), summing to 3.5 min.", "r²SCAN single point with band energies (14 atoms, 7×7×7 k-mesh, bands at 47 k-points, spin-polarised): 27 s on 16 vCPUs (AMD EPYC).", "Together these used 6.9 vCPU-hours."]}}